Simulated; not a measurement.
{"formula": "CaMn2C2", "space_group": "Fddd", "property": "magnetic moments under pressure", "method": {"name": "r²SCAN, from cells of slightly less and more volume with the shape and atoms relaxed, at 0 K", "program": "dft", "known_error": "In our tests of r²SCAN on three strongly magnetic metals, the net moment's fall with pressure was within 12% of the measured one in two of them, but three times too small in YFe₂, and in 29 crystals whose d ln m/d ln V was 1 or more, another meta-GGA found no magnetic order in half, and typically differed by a factor of two in the rest."}, "notes": ["r²SCAN can give V, Cr or Mn moments that are too large, or that the real metal lacks, and may then make it far too soft. In one test, on ten metals in which a third or more of the atoms were of those elements and had at least 1 μB, three bulk moduli were 24 to 43% below the measured ones, and the rest within 18%.", "The remaining notes are on the crystal's structure and ground state.", "r²SCAN can give a metal moments that are too large, or that the real one lacks, and can choose the wrong order."], "values": {"log_moment_slope_with_log_volume": 2.02, "hydrostatic_bulk_modulus_GPa": 123}, "structure": {"origin_choice": 2, "cell": {"a": 6.111, "b": 8.591, "c": 9.243}, "sites": [["Ca", "8a", 0.125, 0.125, 0.125], ["Mn", "16g", 0.125, 0.125, 0.4917], ["C", "16f", 0.125, 0.4376, 0.125]], "relaxed_in": "r²SCAN", "starting_structure": "a calculated one, made by putting other elements into a structure from the Materials Project or the Crystallography Open Database and relaxing it with the learned potential PET-OMat"}, "ground_state": {"method": "r²SCAN", "program": "dft", "energy_above_hull_meV_per_atom": 71, "magnetic_order": "antiferromagnetic"}, "notes_on_the_results": {"notes": ["With 2% less and more volume (steps of 0.02 in ln V), and the shape and atoms relaxed, in the same magnetic order, the pressure changes by +2.57 and −2.36 GPa, which is a bulk modulus of 123 GPa. Each 1% of volume changes a by 0.27%, b by 0.36% and c by 0.37%.", "The integral of the spin density's size, which is 1.06 μB per atom, changes by −4.13% when squeezed and by +3.96% when stretched, so d ln m/d ln V is 2.02."]}, "run_times": {"this_property": ["r²SCAN relaxation in a fixed cell, 6 runs (10 atoms, 720 k-points, spin-polarised): from 26 s (4 steps) to 45 s (2 steps) on 16 vCPUs, summing to 3.2 min."]}}